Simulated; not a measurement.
{"formula": "CaZnF4", "space_group": "P2_1/c", "property": "spin–orbit splittings at the band edges", "method": {"name": "r²SCAN with spin–orbit coupling", "program": "dft", "known_error": "In our tests on 11 semiconductors with no atom heavier than tellurium, r²SCAN's split-off energies were typically 5% under the measured ones (in Carrier and Wei, arXiv:cond-mat/0403409), while its gaps are usually too narrow, and its spin splittings have had only one test against measurement (Sakano et al., arXiv:1205.3005)."}, "notes": ["The bands, and so the gap, were made self-consistent with spin–orbit coupling, with no atom moved.", "The crystal has an inversion, which with time reversal keeps every level twofold, so no band's spins are split.", "Coordinates of k are in the reciprocal axes of the conventional cell.", "The remaining notes are on the crystal's structure and ground state.", "The gap of a halide in r²SCAN is typically 25 to 35% too narrow, by our tests."], "structure": {"cell": {"a": 5.249, "b": 5.337, "c": 5.318, "beta": 94.48}, "sites": [["Ca", "2a", 0, 0, 0], ["Zn", "2d", 0.5, 0, 0.5], ["F", "4e", 0.1817, 0.1549, 0.3688], ["F", "4e", 0.335, 0.6871, 0.2887]], "relaxed_in": "r²SCAN", "starting_structure": "a calculated one from the Alexandria database"}, "values": {"r²SCAN_gap_without_the_coupling_eV": 5.63, "r²SCAN_gap_with_the_coupling_eV": 5.62, "valence_top_at": "zone-boundary point k = (0.5, 0, 0)", "conduction_bottom_at": "Γ", "valence_spin_splitting_meV": 0, "valence_spin_splitting_coefficient_α_eV_Å": 0, "conduction_spin_splitting_meV": 0, "conduction_spin_splitting_coefficient_α_eV_Å": 0}, "ground_state": {"method": "r²SCAN", "program": "dft", "energy_above_hull_meV_per_atom": 40, "magnetic_order": "none"}, "notes_on_the_results": {"notes": ["Without the coupling, neither edge is a threefold level that lies clear of the other bands, so no split-off energy is given.", "The remaining notes are on the crystal's structure and ground state.", "Another structure of this formula, a measured one (COD 1529060) in space group I4_1/a, lies 28 meV per atom below the crystal."]}, "run_times": {"this_property": ["r²SCAN+SOC single point with band energies (12 atoms, 72 k-points, with a search for the band edges over many further k-points): 11 s on 16 vCPUs (AMD EPYC)."]}}